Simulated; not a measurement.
{"subject": "Diffusion of N along the coincidence interface of Ru(0001) with Al-terminated α-Al2O3(0001)", "series": ["Solutes and the host's own atoms diffusing along the coincidence interface of Ru(0001) with Al-terminated α-Al2O3(0001), in which the moving element changes", "Diffusion of N along interfaces of Ru (hcp), in which the liner or cap changes"], "method": "Plane-wave PAW r²SCAN, at a cutoff of 540 eV, with no spin–orbit coupling, zero-point energy, tunnelling or entropy. The periodic cell has 164 sites and one defect, 9.4 Å from its images. Its size is fixed, as are the atoms at its second interface, 14.9 Å away through the Ru and 9.7 Å on the other side. The perfect crystal's cell has 96 sites, and meshes that are about as dense. A learned potential proposed the defect's forms and the hops between them, some of several atoms at once, from 4.5 Å into the Ru, where heights are negative, to 1.0 Å beyond the interface. The guest wasn't tried on the sites of the Al2O3 or inside that, where it may lie lower. An optimiser of ours then relaxed on r²SCAN's forces the forms that might be lowest, and the forms and saddles of the lowest routes, aiming at 0.03 eV/Å, on 6 k-points and with a Gaussian smearing of 0.25 eV. Those runs had no spin. Hops in which atoms pass from site to site in a ring round the cell were left out. Each relaxed hop was traced from end to end, in steps that move no atom by more than about 1 Å, so a short one may have no points but its ends and its top. No frequencies were calculated. Each energy is a single point on 31 k-points, with a search for lower electronic states, extrapolated from a smearing of 0.15 eV. There the program solves a few k-points and interpolates to the rest, and the search's trials take a coarser mesh. The other methods are such single points on r²SCAN's deciding structures, on 31 k-points, scaled to their own volume of Ru: PBEsol (510 eV, lengths × 0.9954) and RPBE (510 eV, lengths × 1.0116). Lengths, charges and moments are r²SCAN's. A route is a chain of hops that carries N on without end, at least partly along the named direction, and its migration barrier is its highest point over that defect's lowest form. Each activation energy counts from the lowest state in its own cell, so where the interface binds the mover it can have a higher one than the crystal and still carry more. An activation energy adds the cost of forming that defect from the lowest state of N in the same cell, with the host's atoms taken from or given to the perfect crystal. N was made to travel only as an interstitial.", "known_errors": "In random cases without a gap, a second search, twice as hard and on another potential, changed the easiest direction's value by 0.03 eV on average (2% of the mean value), and by over 0.1 eV in 4 of 32, and the other direction's by 0.02 eV on average (1% of the mean value), and by over 0.1 eV in 3 of 32. In tests, mostly of metals' grain boundaries, a new search in a cell of about twice the area changed the easiest direction's value by 0.15 eV on average (8% of the mean value), and by over 0.1 eV in 7 of 12, and the other direction's by 0.13 eV on average (6% of the mean value), and by over 0.1 eV in 3 of 11. One ordered boundary or interface at 0 K isn't a real one, which is more disordered and has many routes.", "lab_check": "This sort missed its lab check, of activation energies along wires' interfaces. Differences between liners or caps were off by 0.39 eV, or 128% of their measured size. Real liners and caps are often amorphous, and ours are crystals.", "clean_interface": {"method": "r²SCAN", "surface_cells_of_wire_and_partner": [3, 1], "angle_between_their_shortest_lattice_vectors_deg": 30.0, "wire_strain_percent": 0, "partner_principal_strains_percent": [-1.6, -1.6], "wire_thickness_A": 14.9, "partner_thickness_A": 9.7, "wire_atoms_in_a_full_layer": 12, "wire_atoms_added_at_the_interface": 0, "wires_outer_layers": [{"atoms": 12, "spacing_from_the_partners_first_layer_A": 1.98}], "pairs_across_the_interface": {"Ru-Al": {"shortest_A": 2.57, "within_3.2_A": {"pairs_per_nm2": 15.8, "mean_A": 2.57}}, "Ru-O": {"shortest_A": 2.3, "within_2.54_A": {"pairs_per_nm2": 15.8, "mean_A": 2.3}}}, "work_of_separation_J_m2": 1.55, "work_of_parting_one_layer_within_the_wire_J_m2": 6.49, "found_by": "learned potentials' searches over translations and the number of the wire's atoms, with the lowest forms relaxed in r²SCAN. The orientation and termination were chosen, and the interface was kept sharp.", "works_between_the_materials": "They're of this form in a slab with the oxide's far face bare, since a second interface raises them."}, "in_the_perfect_crystal": [{"defect": "N on a site", "searched": {"PET-MAD": {"starts": 7, "forms": 3}, "r²SCAN": {"forms": 1}}, "forms": [{"form": "A", "N": {"neighbours_A": {"Ru": [1.98, 1.98, 1.98, 1.98, 2.05]}, "next_atom_beyond_those_A": 3.24, "Voronoi_volume_A3": 11.2, "from_the_nearest_Ru_site_A": 1.76, "Bader_charge_e": -1.04}, "over_the_lowest_form_eV": {"r²SCAN": 0.0}}], "lowest_form_over_the_lowest_state_of_N_here_eV": {"r²SCAN": 1.59, "PBEsol": 1.79, "RPBE": 1.47}}, {"defect": "N as an interstitial", "searched": {"PET-MAD": {"starts": 23, "forms": 2, "paths": 15}, "r²SCAN": {"forms": 2, "paths": 2, "further_tops_looked_at": 1}}, "forms": [{"form": "A", "N": {"neighbours_A": {"Ru": [2.01, 2.01, 2.01, 2.01, 2.01, 2.01]}, "next_atom_beyond_those_A": 3.35, "Voronoi_volume_A3": 8.1, "Bader_charge_e": -1.13}, "over_the_lowest_form_eV": {"r²SCAN": 0.0}}], "lowest_form_over_the_lowest_state_of_N_here_eV": {"r²SCAN": 0.0, "PBEsol": 0.0, "RPBE": 0.0}, "main_hops": [{"hop": 1, "between_forms": ["A", "A"], "atoms_that_move_A": [["N", 2.13]], "N_at_the_top": {"neighbours_A": {"Ru": [1.81, 1.82, 1.82]}, "next_atom_beyond_those_A": 2.66, "Voronoi_volume_A3": 9.3, "Bader_charge_e": -0.94}, "top_over_its_two_ends_eV": {"r²SCAN": [1.01, 1.01]}, "top_over_the_lowest_form_eV": {"r²SCAN": 1.01}}], "lowest_route_in_any_direction": {"hops_in_a_repeat": 2, "repeat_A": 4.26, "highest_hop": 1, "migration_barrier_eV": {"r²SCAN": 1.01, "PBEsol": 1.06, "RPBE": 0.88}}}], "at_the_interface": [{"defect": "N on a site", "searched": {"PET-MAD": {"starts": 20, "forms": 7}, "r²SCAN": {"forms": 1}}, "forms": [{"form": "A", "N": {"height_A": -1.89, "neighbours_A": {"Ru": [1.94, 1.95, 2.0]}, "next_atom_beyond_those_A": 2.75, "Voronoi_volume_A3": 12.3, "from_the_nearest_Ru_site_A": 0.89}, "over_the_lowest_form_eV": {"r²SCAN": 0.0}}]}, {"defect": "N as an interstitial", "searched": {"PET-MAD": {"starts": 68, "forms": 42, "paths": 644}, "r²SCAN": {"forms": 9, "paths": 9, "further_tops_looked_at": 21}}, "forms": [{"form": "A", "N": {"height_A": -0.4, "neighbours_A": {"Al": [1.82], "Ru": [1.87, 1.87, 1.87]}, "next_atom_beyond_those_A": 2.48, "Voronoi_volume_A3": 9.1}, "atoms_between_sites": ["Al", "N"], "host_atoms_well_off_their_sites": 1, "over_the_lowest_form_eV": {"r²SCAN": 0.0}}, {"form": "B", "N": {"height_A": -0.33, "neighbours_A": {"Ru": [1.87, 1.87, 1.87], "Al": [1.88]}, "next_atom_beyond_those_A": 2.44, "Voronoi_volume_A3": 9.0}}, {"form": "C", "N": {"height_A": -0.45, "neighbours_A": {"Ru": [1.84, 1.85, 1.86], "Al": [1.95]}, "next_atom_beyond_those_A": 2.44, "Voronoi_volume_A3": 9.0}, "atoms_between_sites": ["Al", "N"], "host_atoms_well_off_their_sites": 1, "over_the_lowest_form_eV": {"r²SCAN": 0.69}}, {"form": "D", "N": {"height_A": -2.32, "neighbours_A": {"Ru": [1.81, 1.89, 1.89, 1.89]}, "next_atom_beyond_those_A": 2.92, "Voronoi_volume_A3": 9.4, "moment_muB": 0.02}, "atoms_between_sites": ["Al", "N"], "host_atoms_well_off_their_sites": 1, "over_the_lowest_form_eV": {"r²SCAN": 0.89}}, {"form": "E", "N": {"height_A": -1.88, "neighbours_A": {"Ru": [1.93, 1.94, 1.94, 2.06, 2.07, 2.08]}, "next_atom_beyond_those_A": 3.24, "Voronoi_volume_A3": 8.0}, "atoms_between_sites": ["Al", "N"], "host_atoms_well_off_their_sites": 1, "over_the_lowest_form_eV": {"r²SCAN": 0.92}}, {"form": "F", "N": {"height_A": -1.79, "neighbours_A": {"Ru": [1.88, 1.9, 1.97, 1.98, 2.14, 2.21]}, "next_atom_beyond_those_A": 3.13, "Voronoi_volume_A3": 8.1}, "atoms_between_sites": ["Al", "N"], "host_atoms_well_off_their_sites": 1, "over_the_lowest_form_eV": {"r²SCAN": 0.94}}], "main_hops": [{"hop": 1, "between_forms": ["B", "F"], "atoms_that_move_A": [["N", 2.03]], "N_at_the_top": {"height_A": -1.51, "neighbours_A": {"Ru": [1.83, 1.84, 1.9]}, "next_atom_beyond_those_A": 2.24, "Voronoi_volume_A3": 9.3}, "top_over_its_two_ends_eV": {"r²SCAN": [1.23, 0.47]}, "top_over_the_lowest_form_eV": {"r²SCAN": 1.41}}, {"hop": 2, "between_forms": ["E", "C"], "atoms_that_move_A": [["N", 1.43]], "N_at_the_top": {"height_A": -1.26, "neighbours_A": {"Ru": [1.82, 1.84, 1.85]}, "next_atom_beyond_those_A": 2.39, "Voronoi_volume_A3": 9.2}, "top_over_its_two_ends_eV": {"r²SCAN": [0.56, 0.79]}, "top_over_the_lowest_form_eV": {"r²SCAN": 1.48}}, {"hop": 3, "between_forms": ["D", "E"], "atoms_that_move_A": [["N", 1.59]], "N_at_the_top": {"height_A": -2.06, "neighbours_A": {"Ru": [1.78, 1.88, 1.88]}, "next_atom_beyond_those_A": 2.4, "Voronoi_volume_A3": 9.0}, "top_over_its_two_ends_eV": {"r²SCAN": [0.61, 0.58]}, "top_over_the_lowest_form_eV": {"r²SCAN": 1.5}}, {"hop": 4, "between_forms": ["F", "D"], "atoms_that_move_A": [["N", 1.54]], "N_at_the_top": {"height_A": -2.07, "neighbours_A": {"Ru": [1.78, 1.87, 1.88]}, "next_atom_beyond_those_A": 2.32, "Voronoi_volume_A3": 9.1}, "top_over_its_two_ends_eV": {"r²SCAN": [0.56, 0.61]}, "top_over_the_lowest_form_eV": {"r²SCAN": 1.5}}], "lowest_route_along_[2-1-10]": {"hops_in_a_repeat": 6, "repeat_A": {"[2-1-10]": 4.06, "[01-10]": 2.34}, "highest_hop": 4, "migration_barrier_eV": {"r²SCAN": 1.5, "PBEsol": 1.35, "RPBE": 1.44}}, "lowest_route_along_[01-10]": {"hops_in_a_repeat": 6, "repeat_A": {"[2-1-10]": 4.06, "[01-10]": 2.34}, "highest_hop": 4, "migration_barrier_eV": {"r²SCAN": 1.5, "PBEsol": 1.35, "RPBE": 1.44}}}], "no_result": "These searches give no activation energy along the interface, since its energies there include the clean cell's own gain.", "notes_on_the_results": {"doubts": ["For N as an interstitial, at the interface: its lowest form also has Al of the clean cell over 0.7 Å from any site, as when the guest pushes an atom aside or takes its place, or the other material flexes."]}, "run_times": ["search for forms and paths on the learned potential PET-MAD, 17 runs (96 to 165 atoms): 2 to 1,384 s each on 8 vCPUs (AMD EPYC, Intel Xeon).", "search for forms and paths on the learned potential PET-MAD (165 atoms): 7,817 s on 16 vCPUs (AMD EPYC).", "force constants on the learned potential PET-MAD, from which DFT's optimiser starts, 6 runs (164 to 165 atoms): 61 to 182 s each on 8 vCPUs (AMD EPYC, Intel Xeon).", "r²SCAN relaxations of forms, paths and saddles in the DFT code, 10 runs (164 to 165 atoms): 18 to 116 s each on one H100.", "r²SCAN single point, with a search for lower electronic states, in the DFT code, 15 runs (96 to 165 atoms): 33 to 88 s each on one H100.", "PBEsol stresses of the perfect crystal, for its lattice, in the DFT code (2 atoms): 13 s on 16 vCPUs (AMD EPYC).", "PBEsol single point, with a search for lower electronic states, in the DFT code, 5 runs (164 to 165 atoms): 28 to 33 s each on one H100.", "RPBE stresses of the perfect crystal, for its lattice, in the DFT code (2 atoms): 13 s on 16 vCPUs (AMD EPYC).", "RPBE single point, with a search for lower electronic states, in the DFT code, 5 runs (164 to 165 atoms): 29 to 33 s each on one H100.", "r²SCAN relaxations of forms, paths and saddles in the DFT code, 5 runs (96 to 97 atoms): 300 to 1,317 s each on 8 vCPUs (AMD EPYC, Intel Xeon).", "PBEsol single point, with a search for lower electronic states, in the DFT code, 4 runs (96 to 97 atoms): 311 to 565 s each on 8 vCPUs (AMD EPYC, Intel Xeon).", "RPBE single point, with a search for lower electronic states, in the DFT code, 4 runs (96 to 97 atoms): 413 to 613 s each on 8 vCPUs (AMD EPYC, AMD EPYC 9755).", "r²SCAN single point, with a search for lower electronic states, in the DFT code (96 atoms): 357 s on 16 vCPUs (AMD EPYC)."]}